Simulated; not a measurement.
{"material": "amorphous Si₆₀B₄₀ at 1.956 g/cm³", "family": "covalent amorphous films", "design": {"base": "B", "second": "Si", "second_percent": 60, "third": null, "third_percent": 0, "fourth": null, "fourth_percent": 0, "packing": 83}, "nominal_atomic_percent": {"B": 40.0, "Si": 60.0}, "method": "One cell of this glass, which learned potentials quenched from the melt and DFT then relaxed. One cell's values scatter about the glass's. Springs hindered gas molecules from forming while it was hot, and where there is Si they also hinder any O from bonding to C or H. The density is an input. So fast a quench leaves far more dangling bonds than a real film has, and the composition may really crystallise or unmix. VASP then calculated the cells in r²SCAN+rVV10 at one k-point, without spin. A cell counts as relaxed if no force is over 0.15 eV/Å. A learned potential proposes how the ions follow a strain or a field, and directions in which it slides are pinned. That can leave one cell's modulus a fifth too high. The moduli are Voigt's averages, an upper bound. Neighbours are counted within 0.4 Å of the sum of their covalent radii but not across four-membered rings, and their means are over the atoms other than hydrogen. The mean bond length averages each kind of bond's median, and leaves out bonds to hydrogen. The formation energy is from the elements' crystals and molecules, whose runs had their own cutoff and k-meshes, with no correction. The electrons' responses are plain r²SCAN's. The spectrum is of independent electrons on a finer mesh, with the empty bands raised by HSE06's shift. The index is at 633 nm, from ε∞ in a finite field, with that spectrum's dispersion. A defect's absorption can pull a cell's index below √ε∞.", "check_against_measurements": {"summary": "Against measurements on deposited films, at their measured densities, this method's mean error, and its root-mean-square error in a change, were: Young's modulus 15% high and 31% (9 cases, and 4 with no value); index 31% high and 76% (10 cases, and 7 with no value); dielectric constant κ 4% low and 23% (13 cases, and 1 with no value). Over amorphous materials of all sorts, they were 1% high and 2% for 50 bond lengths, and 1% high and 13% for 53 coordination numbers. The index did no better than predicting no change. No formation energy or thermal conductivity was compared.", "properties": {"Young's modulus": {"bar": "missed, with an error in a change of 31%, against a bar of 22% and 143% for predicting no change", "least_change_taken_as_resolved": "37%"}, "dielectric constant κ": {"bar": "missed, with an error in a change of 23%, against a bar of 15% and 40% for predicting no change", "least_change_taken_as_resolved": "27%"}, "mean bond length": {"bar": "missed, with an error in a change of 2.7% among films, against a bar of 2% and 22% for predicting no change", "least_change_taken_as_resolved": "4%"}, "mean coordination number": {"bar": "missed, with an error in a change of 13% (15% among films), against a bar of 10% and 69% for predicting no change", "least_change_taken_as_resolved": "17%"}}, "failed": {"refractive index": "an error in a change of 76%, against a bar of 3.5% and 18% for predicting no change"}}, "doubts": ["Its gap in r²SCAN is under 0.25 eV on the spectrum's finer mesh, and defect levels often inflate such a cell's ε∞, which here is 15.6."], "atoms_in_the_cell": {"B": 40, "Si": 60}, "density_g_per_cm3": 1.956, "youngs_modulus_gpa": 109.903, "mean_coordination": 4.56, "mean_bond_length_angstrom": 2.112, "formation_energy_ev_per_atom": 0.347, "pressure_gpa": -5.989, "bulk_modulus_gpa": 56.653, "shear_modulus_gpa": 46.7, "electronic_dielectric_constant": 15.56, "hse06_gap_between_levels_at_gamma_ev": 0.587, "failures": [], "structure_from_the_learned_potential": {"cubic_cell_side_angstrom": 12.159, "positions_angstrom": {"B": [[11.691, 6.974, 4.834], [9.995, 4.057, 1.496], [1.471, 10.697, 11.564], [10.266, 7.496, 12.0], [11.012, 5.408, 1.75], [9.81, 4.748, 10.609], [7.753, 5.886, 0.513], [11.032, 8.582, 4.637], [0.402, 12.096, 12.064], [10.828, 7.472, 7.693], [10.847, 6.136, 10.933], [11.163, 4.533, 11.826], [0.122, 3.386, 11.028], [4.225, 5.936, 0.068], [8.17, 4.647, 11.374], [1.597, 9.879, 2.338], [11.563, 11.628, 1.353], [4.417, 7.354, 0.943], [10.757, 8.814, 9.005], [4.698, 4.294, 12.064], [12.065, 7.048, 6.476], [8.772, 7.248, 0.846], [9.522, 3.654, 11.982], [2.933, 4.954, 12.115], [0.533, 8.312, 5.286], [8.334, 4.302, 0.954], [11.943, 10.401, 0.034], [2.247, 11.542, 2.142], [12.02, 9.956, 1.793], [9.093, 5.727, 1.929], [0.919, 0.459, 1.567], [2.159, 12.012, 0.404], [2.858, 6.469, 0.95], [1.123, 9.349, 0.636], [8.771, 6.647, 5.55], [2.631, 10.313, 0.878], [0.564, 11.333, 2.719], [11.576, 6.359, 0.339], [10.395, 7.016, 1.522], [10.362, 7.222, 5.941]], "Si": [[9.393, 4.18, 8.631], [11.734, 10.418, 8.225], [5.571, 10.789, 3.111], [6.073, 4.795, 3.37], [9.555, 2.338, 2.755], [1.009, 4.049, 9.311], [11.915, 10.07, 5.873], [4.907, 3.815, 10.001], [7.765, 10.046, 7.152], [2.985, 5.219, 10.069], [8.408, 8.85, 2.118], [7.62, 11.064, 1.799], [1.185, 7.339, 0.458], [9.652, 0.325, 1.502], [4.532, 9.436, 1.082], [1.242, 2.478, 7.602], [10.677, 8.716, 2.654], [9.04, 6.306, 7.511], [1.752, 3.375, 0.096], [11.021, 1.879, 4.851], [3.473, 9.548, 5.76], [7.585, 1.4, 10.254], [3.15, 1.419, 11.766], [9.457, 1.644, 11.697], [3.667, 0.108, 3.462], [0.05, 5.608, 3.394], [0.29, 11.965, 4.651], [3.748, 4.421, 4.031], [2.388, 6.275, 2.984], [7.286, 3.695, 9.792], [8.459, 11.763, 8.906], [8.747, 6.636, 10.879], [5.151, 2.576, 0.928], [5.608, 0.67, 11.316], [8.252, 10.082, 10.59], [6.326, 10.641, 12.034], [5.926, 9.673, 5.287], [2.529, 0.506, 8.04], [0.475, 3.429, 4.128], [10.741, 0.408, 8.742], [1.344, 2.376, 2.171], [9.278, 8.977, 5.643], [2.624, 11.829, 5.634], [7.514, 8.167, 4.286], [7.237, 3.086, 2.167], [10.525, 9.298, 11.118], [11.841, 7.066, 9.427], [8.13, 5.868, 3.816], [1.029, 5.569, 7.281], [3.626, 2.382, 2.779], [2.644, 9.091, 7.987], [4.075, 1.536, 9.629], [11.639, 1.362, 10.847], [1.735, 10.752, 9.357], [2.087, 8.532, 3.972], [2.036, 7.009, 8.85], [5.887, 5.925, 1.221], [2.056, 3.918, 5.832], [8.688, 8.343, 8.897], [10.931, 2.303, 7.285]]}}, "structure_relaxed_by_dft": {"cubic_cell_side_angstrom": 12.159, "positions_angstrom": {"B": [[11.691, 6.967, 4.855], [9.977, 4.07, 1.471], [1.461, 10.682, 11.623], [10.287, 7.513, 11.983], [10.981, 5.41, 1.75], [9.866, 4.721, 10.552], [7.767, 5.907, 0.423], [11.004, 8.567, 4.673], [0.402, 12.097, 12.095], [10.701, 7.505, 7.697], [10.877, 6.112, 10.892], [11.177, 4.533, 11.8], [0.152, 3.39, 11.057], [4.116, 5.975, 12.006], [8.201, 4.61, 11.287], [1.583, 9.878, 2.372], [11.555, 11.644, 1.388], [4.392, 7.347, 0.94], [10.751, 8.82, 9.046], [4.726, 4.297, 12.058], [12.066, 7.012, 6.553], [8.76, 7.258, 0.821], [9.514, 3.629, 11.938], [3.001, 4.828, 0.158], [0.527, 8.292, 5.301], [8.307, 4.265, 0.848], [11.924, 10.414, 0.072], [2.247, 11.539, 2.181], [11.993, 9.969, 1.841], [9.076, 5.719, 1.844], [0.914, 0.454, 1.602], [2.163, 11.999, 0.434], [2.842, 6.481, 0.914], [1.1, 9.352, 0.679], [8.687, 6.684, 5.488], [2.619, 10.308, 0.917], [0.551, 11.338, 2.758], [11.572, 6.378, 0.303], [10.43, 7.043, 1.481], [10.366, 7.24, 5.972]], "Si": [[9.467, 4.111, 8.553], [11.738, 10.413, 8.252], [5.562, 10.765, 3.136], [6.021, 4.84, 3.209], [9.538, 2.377, 2.78], [1.156, 4.112, 9.443], [11.953, 10.06, 5.907], [4.972, 3.77, 9.976], [7.787, 10.041, 7.168], [3.307, 5.459, 10.114], [8.367, 8.851, 2.13], [7.605, 11.084, 1.818], [1.155, 7.36, 0.462], [9.635, 0.349, 1.529], [4.523, 9.431, 1.127], [1.314, 2.537, 7.69], [10.661, 8.691, 2.661], [9.031, 6.227, 7.427], [1.734, 3.323, 0.122], [11.024, 1.936, 4.885], [3.459, 9.571, 5.744], [7.616, 1.391, 10.257], [3.088, 1.416, 11.761], [9.49, 1.615, 11.68], [3.687, 0.114, 3.503], [0.028, 5.608, 3.404], [0.273, 11.967, 4.689], [3.736, 4.44, 3.986], [2.392, 6.302, 2.962], [7.328, 3.657, 9.696], [8.5, 11.764, 8.935], [8.805, 6.606, 10.817], [5.072, 2.548, 0.908], [5.621, 0.649, 11.265], [8.217, 10.089, 10.616], [6.304, 10.643, 12.047], [5.916, 9.665, 5.348], [2.525, 0.514, 8.06], [0.513, 3.448, 4.146], [10.796, 0.406, 8.768], [1.325, 2.364, 2.193], [9.225, 8.971, 5.591], [2.612, 11.859, 5.658], [7.442, 8.123, 4.3], [7.184, 3.076, 2.06], [10.51, 9.34, 11.13], [11.851, 7.08, 9.367], [8.104, 5.849, 3.73], [1.078, 5.544, 7.29], [3.591, 2.359, 2.773], [2.548, 9.126, 7.958], [4.071, 1.507, 9.643], [11.679, 1.365, 10.843], [1.752, 10.77, 9.404], [2.087, 8.544, 3.988], [2.047, 7.032, 8.82], [5.851, 5.887, 0.953], [2.114, 3.903, 5.843], [8.69, 8.348, 8.987], [10.997, 2.326, 7.334]]}}, "run_times": ["melt and quenches on learned NEPs in LAMMPS, and an anneal on PET-MAD-S 1.6, 6 runs (100 atoms): 3,287 to 5,472 s each on 4 vCPUs (AMD EPYC).", "r²SCAN+rVV10 relaxation in VASP, 3 runs (100 atoms): 331 to 1,174 s each on 16 vCPUs (AMD EPYC, Intel Xeon).", "r²SCAN response to a field in VASP (100 atoms): 1,554 s on 16 vCPUs (AMD EPYC).", "r²SCAN+rVV10 force constants in VASP (100 atoms): 387 s on 16 vCPUs (Intel Xeon).", "r²SCAN+rVV10 elastic constants in VASP, 3 runs (100 atoms): 692 to 1,141 s each on 16 vCPUs (AMD EPYC, Intel Xeon).", "HSE06 levels in VASP, 2 runs (100 atoms): 93 to 118 s each on 16 vCPUs (AMD EPYC, Intel Xeon).", "r²SCAN optical spectrum in VASP, 2 runs (100 atoms): 405 to 450 s each on 16 vCPUs (AMD EPYC).", "r²SCAN response to a field in VASP, with no result: 249 s on 16 vCPUs (AMD EPYC)."]}